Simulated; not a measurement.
{"formula": "V2RhPt", "space_group": "P4/mmm", "property": "optical response and colour of a metal", "method": {"name": "r²SCAN", "program": "dft", "known_error": "In our tests on 21 metals, its reflectance near 633 nm missed the measured one by 4 percentage points in the median, but by 19 to 28 in copper, TiN and AuAl₂, and in an earlier test by 38 in VN."}, "notes": ["The spectrum is that of independent particles, without local fields or spin–orbit coupling. The free electrons' damping isn't calculated, but taken as 0.1 eV. The transitions between bands are smeared by 0.1 eV, and their lifetimes, which would smooth peaks and dips, are left out.", "A reflectance is a flat surface's at normal incidence, and the colour is that of its mirror reflection in daylight. They and ε are means over polarisations. The film is free-standing and has that mean ε, and the sunlight is AM1.5G. The sphere is far smaller than the wavelength, and a value for a range is a mean over photon energy.", "These are the figures of the magnetic order that is given, and can change much with that order. The plasma energy and colour can be far off if the moments are false.", "The lowest plasmon is taken as the first energy at which ε₁ rises through zero with an ε₂ under 2, or under 5 if that zero is sharp. The strongest peak of energy loss can lie far higher. Over 8 eV ε₁ often grazes zero, so the plasmon can be many eV wide, and another zero could have counted. Its energy hasn't been tested against measurement.", "The remaining notes are on the crystal's structure and ground state.", "r²SCAN can give a metal moments that are too large, or that the real one lacks, and can choose the wrong order."], "values": {"unscreened_plasma_energy_of_free_electrons_eV": 5.64, "least_unscreened_plasma_energy_over_polarisations_eV": 5.14, "polarisation_of_plasmon_and_onset": "along c", "lowest_plasmon_eV": 12.06, "interband_onset_eV": null, "reflectance_percent": {"450 nm": 64, "550 nm": 64, "633 nm": 66, "650 nm": 65}, "permittivity_at_633_nm": {"ε1": -0.81, "ε2": 44}, "interband_ε2": {"0.5 eV": 39, "0.75 eV": 35, "1 eV": 28, "1.25 eV": 27, "1.5 eV": 37, "2 eV": 42, "3 eV": 22, "5 eV": 9.0}, "plasmonic_quality_−ε1/ε2_at_633_nm": 0.02, "colour_CIELAB": {"L*": 84, "a*": 0, "b*": 0, "C*": 1}, "sunlight_absorbed_by_an_opaque_piece_percent": 36, "daylight_through_a_10_nm_film_percent": 10, "width_of_hyperbolic_range_eV": 0.0, "absorption_of_a_small_sphere_in_water_um2_per_um3": {"400 to 700 nm": 8.4, "700 to 1350 nm": 3.6}, "mean_interband_ε2_from_800_to_2500_nm": 32}, "structure": {"cell": {"a": 3.837, "c": 3.756}, "sites": [["V", "2e", 0, 0.5, 0.5], ["Rh", "1a", 0, 0, 0], ["Pt", "1c", 0.5, 0.5, 0]], "relaxed_in": "r²SCAN", "starting_structure": "a calculated one from the Alexandria database"}, "ground_state": {"method": "r²SCAN", "program": "dft", "energy_above_hull_meV_per_atom": 16, "magnetic_order": "antiferromagnetic"}, "notes_on_the_results": {"notes": ["The free electrons' plasma energy is 5.64 eV (5.1 across c and 6.5 along c). The plasmon is given for light polarised along c, where the crystal conducts best. That polarisation's ε₁ first rises through zero at 1.21 eV, but with an ε₂ of 17 that is too damped to count as a plasmon. The lowest zero that is sharp, or has little loss, is the plasmon at 12.06 eV.", "Up to 8 eV, the mean ε₂ of the transitions between bands has a local peak of 48 at 1.8 eV. For light polarised along c, the ε₂ of the transitions between bands is already over 1 at 0.3 eV, the lowest energy that is looked at, so no onset is given. A clear window, in which it stays under 1 just above the plasmon, is looked for only where the plasmon lies under 5 eV.", "At 633 nm, by axis, ε is −2.0 + 49i across c and 1.6 + 35i along c. Depending on the polarisation, it reflects 67% across c and 62% along c, a contrast of 6 points by the unrounded values.", "Between 0.5 and 5 eV, a small sphere of it in water absorbs with its most prominent peak at 1.15 eV, where its cross-section for each volume is 4.5 μm² per μm³ and ε is −3.5 + 16i for the polarisation that absorbs most. By 5 eV that cross-section has risen further, to 55. The sphere's plasmon needs ε₁ near −3.5 and a small ε₂.", "From 2.82 eV to 3.45 eV, ε₁ is negative for one polarisation and positive for another, and that is the widest of several such stretches. But to count as hyperbolic it has to be larger in size than ε₂ in both, and no such range is 0.05 eV wide. Within that stretch it comes nearest at 3.16 eV, where ε is −12 + 21i across c and 4.2 + 20i along c."]}, "run_times": {"this_property": ["r²SCAN single point with independent-particle optics (4 atoms, 3,744 k-points, 1,872-point k-mesh for the optics, 70 bands, k·p interpolation between the k-points, spin-polarised): 47 s on 16 vCPUs (AMD EPYC)."]}}